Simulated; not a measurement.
{"formula": "RhIn", "space_group": "Pm-3m", "property": "vacancy", "of": {"defect": "In vacancy", "charge": 0}, "method": {"name": "r²SCAN supercell, relaxed in a fixed cell", "program": "dft", "known_error": "In 25 pure metals the vacancy's energy was 0.3 eV from the measured one on average and up to 1.1 eV off; no alloy or metallic compound was checked, and of magnetic compounds only two oxides, whose O vacancies were 0.3 and 0.9 eV too high."}, "notes": ["It is in a supercell of 54 atoms that repeats every 9.6 Å.", "In the compound the chemical potential of In is at most its element's, and wherever it is lower, the vacancy costs less by as much."], "structure": {"cell": {"a": 3.204}, "sites": [["Rh", "1a", 0, 0, 0], ["In", "1b", 0.5, 0.5, 0.5]], "relaxed_in": "r²SCAN", "starting_structure": "a measured one from the Crystallography Open Database"}, "values": {"formation_energy_with_its_atom_put_in_its_element_eV": 1.6, "the_same_with_no_atom_moved_eV": 1.85, "element_as": "tetragonal In (space group I4/mmm)", "change_of_net_moment_muB": 0.0}, "ground_state": {"method": "r²SCAN", "program": "dft", "energy_above_hull_meV_per_atom": 0, "magnetic_order": "none"}, "notes_on_the_results": {"notes": ["Relaxing moves the nearest atoms: 8 Rh by 0.05 Å outwards on average; 6 In by 0.11 Å inwards on average.", "A learned potential (PET-OMat) gave DFT its first guess, and found no other low minimum by pushing the atoms around this vacancy."]}, "run_times": {"this_property": ["The learned potential PET-OMat, relaxations of a supercell with a vacancy (53 atoms, 1 defect position): 16 s on 16 vCPUs (AMD EPYC).", "r²SCAN relaxation in a fixed cell, 2 runs (3×3×3 k-mesh, 3 steps): 38 s (54 atoms) and 2.0 min (53 atoms) on 16 vCPUs.", "r²SCAN single point, 3 runs (53 atoms): from 39 s to 1.9 min (both of those: 3×3×3 k-mesh, spin-polarised) on 16 vCPUs, summing to 3.3 min.", "r²SCAN single point, 3 runs: from 1 s (2 atoms, 9×9×9 k-mesh) to 79 s (53 atoms, 3×3×3 k-mesh) on 4 vCPUs (Intel Xeon), summing to 84 s.", "Together these used 1.8 vCPU-hours.", "Its runs, timed or not, include those on the perfect crystal, but not any shared ones behind its element's energy."]}}